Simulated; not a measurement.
{"formula": "MnSiN2", "space_group": "Pna2_1", "property": "refractive index and optical absorption", "method": {"name": "r²SCAN by independent particles, moved to HSE06's gap, without excitons, local fields, phonons or spin–orbit coupling", "program": "dft", "known_error": "We have no test on magnets, and in our tests on 54 other crystals with direct gaps over 1.2 eV, it missed the refractive index measured below the gap by 3% on average."}, "notes": ["In a magnet one shift for all transitions is crude, and those within an ion's own shell, which colour many such crystals, are missing.", "The onsets share the error of HSE06's gap. In our tests on 44 magnetic insulators of 3d metals, HSE06 missed the measured gap, mostly an edge of absorption, by 0.7 eV on average, and was usually too wide.", "Coordinates of k are in the reciprocal axes of the conventional cell.", "The remaining notes are on the crystal's structure and ground state.", "A real form can lie above another if it is made at high pressure or temperature. DFT can also misrank two forms, as r²SCAN puts rutile above anatase, and hcp Co above bcc.", "r²SCAN can choose the wrong magnetic order, or give one to a crystal that really has none."], "caution": "The crystal's structure or ground state is in some doubt; see the notes after the results.", "structure": {"cell": {"a": 5.234, "b": 6.446, "c": 5.074}, "sites": [["Mn", "4a", 0.077, 0.1252, 0], ["Si", "4a", 0.0692, 0.6249, 0.0028], ["N", "4a", 0.0511, 0.5926, 0.3441], ["N", "4a", 0.1112, 0.1579, 0.413]], "relaxed_in": "r²SCAN", "starting_structure": "a measured one from the Crystallography Open Database"}, "values": {"refractive_index_at_long_wavelengths": 2.22, "electronic_permittivity": 4.92, "refractive_index_at_589_nm": 2.28, "refractive_index_at_589_nm_by_polarisation": {"along a": 2.29, "along b": 2.27, "along c": 2.29}, "birefringence_at_long_wavelengths": 0.019, "birefringence_at_589_nm": 0.025, "abbe_number": 27, "onset_of_direct_absorption_at_1_per_μm_eV": 4.37, "onset_above_band_gap_eV": 0.49, "onset_of_direct_absorption_at_10_per_μm_eV": 4.61, "direct_absorption_at_589_nm_per_μm": 0, "efficiency_of_an_ideal_solar_cell_0.5_μm_thick_by_direct_absorption_percent": 0.0}, "ground_state": {"method": "r²SCAN", "program": "dft", "energy_above_hull_meV_per_atom": 7, "magnetic_order": "antiferromagnetic"}, "notes_on_the_results": {"notes": ["Every transition is moved up by 1.63 eV, which makes the least direct gap 4.36 eV, as in HSE06. The band gap in HSE06 is 3.87 eV, and without phonons nothing is absorbed between the two.", "The transition across r²SCAN's least direct gap, at a point near k = (0.2, 0.5, 0.5), is weak: its Kane energy 2|p|²/m is 0.10 eV, as a mean over polarisations (0.24 along a, 0.02 along b and 0.04 along c). No transition at that point up to 3.0 eV higher has a mean Kane energy of 1 eV.", "The polarisations' onsets lie close together: their spread, from where one reaches 1 per μm to where all do, is 0.05 eV.", "Up to 11 eV, the mean ε₂, smoothed, has peaks of 5.6 at 5.8 eV and 5.8 at 8.8 eV.", "The remaining notes are on the crystal's structure and ground state.", "The crystal lies 7 meV per atom above another structure of this formula, one from our own calculations in space group I-42d.", "Without a U, the gap in r²SCAN of a compound with moments on an open d shell can be several times too narrow."]}, "run_times": {"this_property": ["HSE06 single point with band energies (16 atoms, 54 k-points, bands at 7 k-points, spin-polarised): 58 s on 16 vCPUs (AMD EPYC).", "r²SCAN single point with independent-particle optics, 2 runs (16 atoms, 200 k-points, spin-polarised): 36 s (1 k-point for the optics, 44 empty bands) and 5.4 min (61 empty bands) on 16 vCPUs (AMD EPYC).", "Together these used 1.9 vCPU-hours."]}}